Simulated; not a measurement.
{"formula": "Rb5Np2F12", "space_group": "P-1", "property": "relaxed structure and formation energy", "method": {"name": "r²SCAN+U (U = 1 eV on Np)", "program": "dft", "known_error": "On 18 oxides and halides of Np and Pu in our tests, each left out of the fit of its elements' energies, it missed measured formation enthalpies by 0.04 eV per atom on average, but, partly against estimated enthalpies, it put some halides 0.05 to 0.27 too low."}, "notes": ["A learned potential took the relaxation's first steps, and DFT finished it. No distortion of lower symmetry was looked for, except any that an order of spins or orbitals brings, so the crystal may be unstable against one.", "The values with spin–orbit coupling rest on a further run, with no atom moved and the spins started along c. All the others leave it out.", "The hull is built from a list of measured and predicted phases of these elements, in the same method. Most of those were relaxed by a learned potential and then loosely by DFT, which in a few left the potential's cell as it was.", "The energies of the metals with a U, and of O₂, F₂ and Cl₂, each have a shift that is fitted to measured formation enthalpies.", "In our tests on halides, partly against estimated enthalpies, the method favoured trivalent Np too much, by up to 0.25 eV per atom, which bears on the energy above the hull.", "A label such as Rb1 counts that element's sites, in the structure's order.", "The formation energy is relative to bcc Rb, Np's fitted energy and F₂'s fitted energy.", "Our list of phases has no other structure of this formula, so none was compared.", "The moments on neptunium are the spins alone, without the orbital moment, which opposes the spin and is usually as large or larger. The real moments on neptunium, and their order, may be quite different, or they may vanish.", "Neptunium has no stable isotope, so this crystal is radioactive.", "The formation energy isn't corrected for spin–orbit coupling.", "r²SCAN+U can choose the wrong magnetic order, or give one to a crystal that really has none."], "caution": "Some of these results are doubtful; see the notes after them.", "values": {"formation_energy_eV_per_atom": -3.479, "energy_above_hull_meV_per_atom": 49, "band_gap_eV": 0.0, "states_at_fermi_level_per_eV_per_atom": 0.49, "unenhanced_sommerfeld_coefficient_mJ_per_K2_per_mol_of_atoms": 1.15, "density_g_per_cm3": 4.9, "volume_Å3_per_atom": 20.15, "magnetic_order": "ferromagnetic", "kind_of_order_is_decided_in_this_method": false, "net_moment_μB_per_formula_unit": 7.0, "band_gap_with_spin_orbit_eV": 0.0, "states_at_fermi_level_with_spin_orbit_per_eV_per_atom": 0.52, "dimensions_of_bonding": 3, "is_polar": false, "nearest_neighbours_Å": {"Np–F": 2.24, "Rb–F": 2.66}, "neighbours": {"Rb1": "6 F (2 at 2.71, 2 at 2.75 and 2 at 2.79 Å)", "Rb2": "7 F at 2.66 to 3.66 Å and 1 Rb at 3.48 Å [2 more F at 4.24 to 4.27 Å]", "Rb3": "8 F at 2.71 to 3.09 Å [1 more F at 3.60 Å]", "Np": "8 F at 2.24 to 2.44 Å", "F1": "1 Np at 2.30 Å and 3 Rb (1 at 2.71, 1 at 2.74 and 1 at 2.77 Å)", "F2": "1 Np at 2.24 Å and 2 Rb at 2.66 and 2.71 Å", "F3": "1 Np at 2.33 Å and 4 Rb at 2.76 to 3.33 Å", "F4": "1 Np at 2.27 Å and 4 Rb (3 at 2.75 to 2.98 and 1 at 3.66 Å)", "F5": "2 Np at 2.42 and 2.44 Å (115° apart) and 3 Rb (1 at 2.99, 1 at 3.01 and 1 at 3.09 Å)", "F6": "2 Np at 2.41 and 2.43 Å (117° apart) and 2 Rb at 2.79 and 2.87 Å"}, "shortest_distances_of_other_pairs_Å": {"Rb–Np": 3.86}, "lowest_mixture_of_other_formulas": [{"formula": "Rb5NpF9", "space_group": "Cmc2_1", "share_of_atoms": 0.526, "formation_energy_eV_per_atom": -3.337, "structure_is_by_analogy": true}, {"formula": "RbNpF4", "space_group": "Pnma", "share_of_atoms": 0.316, "formation_energy_eV_per_atom": -3.804, "structure_is_from": "Alexandria"}, {"formula": "Rb2NpF6", "space_group": "P-62m", "share_of_atoms": 0.158, "formation_energy_eV_per_atom": -3.612, "structure_is_by_analogy": true}], "energy_above_that_mixture_meV_per_atom": 49}, "structure": {"cell": {"a": 6.919, "b": 7.725, "c": 8.239, "alpha": 63.21, "beta": 86.56, "gamma": 77.14}, "sites": [["Rb", "1a", 0, 0, 0], ["Rb", "2i", 0.02, 0.7118, 0.5848], ["Rb", "2i", 0.4955, 0.5085, 0.2375], ["Np", "2i", 0.492, 0.0019, 0.2504], ["F", "2i", 0.2624, 0.8136, 0.2911], ["F", "2i", 0.2715, 0.2864, 0.1903], ["F", "2i", 0.3084, 0.3105, 0.574], ["F", "2i", 0.3099, 0.7816, 0.8995], ["F", "2i", 0.3325, 0.9416, 0.538], ["F", "2i", 0.3486, 0.1392, 0.9436]], "relaxed_in": "r²SCAN+U (U = 1 eV on Np)", "before_relaxation": {"source": "a calculated one from the Alexandria database", "space_group": "C2/m", "cell": {"a": 14.049, "b": 8.312, "c": 6.891, "beta": 99.41}, "sites": [["Rb", "2a", 0, 0, 0], ["Rb", "4i", 0.2389, 0, 0.4823], ["Rb", "4i", 0.3611, 0, 0.9852], ["Np", "4h", 0, 0.2525, 0.5], ["F", "4i", 0.0662, 0, 0.6446], ["F", "4i", 0.4751, 0, 0.6734], ["F", "8j", 0.1002, 0.2103, 0.273], ["F", "8j", 0.144, 0.2966, 0.6994]]}}, "notes_on_the_results": {"notes": ["The states at the Fermi level are averaged over about 0.1 eV. Its bands overlap so little that this average may be what gives it most of them, so they and the Sommerfeld coefficient are only rough.", "The crystal's relaxation moved far from the starting structure.", "The crystal's relaxation began in space group C2/m with 19 atoms in the primitive cell, and didn't keep that symmetry.", "Through its 8 F, Np shares edges with 2 Np. That count leaves out Rb.", "The magnetic order is undecided, since the lowest states are too close to rank with confidence.", "Occupations of the f shells' natural orbitals, out of 1 for each spin, with U = 1 eV on Np: Np, majority 1.00 × 3, 0.53, 0.06, 0.04, 0.03 and minority 0.06, 0.04, 0.03 × 3, 0.02, 0.01. These 5f orbitals are found without spin–orbit coupling, which would mix them, so the real states are combinations of them.", "The electrons with a U may settle in several states, and this is the lowest that a search found in this cell. The orbitals with a U have less symmetry than the starting structure, and the atoms were free to follow. An order of f orbitals can distort a crystal far more here than it really does.", "Any gap is under 0.05 eV, as the valence and conduction bands touch or nearly do. They are at most 0.01 eV apart.", "The crystal comes out as a metal with its U, which suits insulators: a U favours moments, and an order of charges or orbitals that would open a gap can be missed."]}, "run_times": {"relaxation_and_ground_state": ["The learned potential PET-OMat, first guess at the structure, which DFT may not use (19 atoms): 7 s on 4 vCPUs (AMD EPYC).", "r²SCAN+U single point, 4 runs (19 atoms, spin-polarised): from 49 s (18 k-points, light settings) to 2.8 min (30 k-points) on 4 vCPUs (Intel Xeon), summing to 6.6 min.", "r²SCAN+U single point, 33 runs (spin-polarised): from 33 s (19 atoms, 60 k-points, light settings) to 11 min (38 atoms, 140 k-points) on 16 vCPUs (Intel Xeon), summing to 73 min.", "r²SCAN+U single point (76 atoms, 16 k-points, spin-polarised, light settings): 2.8 min on 32 vCPUs (Intel Xeon).", "r²SCAN+U search for the lowest filling of the orbitals, 3 runs (19 atoms, spin-polarised, light settings): from 61 s to 3.8 min (both of those: 8 k-points) on 4 vCPUs (Intel Xeon), summing to 8.1 min.", "r²SCAN+U relaxation, 5 runs (spin-polarised): from 7.3 min (19 atoms, 120 k-points, 2 steps) to 61 min (38 atoms, 50 k-points, 8 steps) on 16 vCPUs (Intel Xeon), summing to 2.2 h.", "r²SCAN+U relaxation, stopped by an error (38 atoms, 60 k-points, spin-polarised, 30 steps): 1.8 h on 16 vCPUs (Intel Xeon).", "r²SCAN+U single point with band energies, 2 runs (19 atoms, 280 k-points, spin-polarised): 5.0 min (bands at 52 k-points) and 5.1 min (bands at 316 k-points) on 16 vCPUs (Intel Xeon).", "r²SCAN+U single point with density of states (19 atoms, 60 k-points, 480-point k-mesh for the density of states, spin-polarised): 99 s on 16 vCPUs (Intel Xeon).", "r²SCAN+U+SOC single point with density of states (19 atoms, 60 k-points, 480-point k-mesh for the density of states): 8.6 min on 32 vCPUs (Intel Xeon).", "Together these used 93 vCPU-hours."]}}